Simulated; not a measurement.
{"material": "amorphous Hf₀.₈Sn₀.₂O₂ on 4H-SiC", "family": "amorphous insulators on GaN and silicon carbide", "design": {"channel": "4H-SiC", "host": "Hf", "guest": "Sn", "share": 0.2, "nitrogen": 0}, "what": "one cell of amorphous Hf₀.₈Sn₀.₂O₂", "formula": "Hf28Sn7O70", "method": "Quenched from the melt with the learned potential PET-MAD, which also gave the vibrations, and relaxed with its cell in r²SCAN (our DFT code). The gap with vibrations is from one snapshot, so its difference from the gap at rest is noisy. A gap is at Γ. It passes over one filled level for every 20 anions, and up to as many empty ones that are spread over fewer than ten atoms. The optical permittivity is from r²SCAN in VASP.", "check_against_measurements": {"summary": "Barriers for holes were compared with 18 photoemission values from three groups, mostly of simple oxides on GaN. A change of insulator within one group's values was 0.63 eV off, against 1.03 eV for predicting no change, but among the metal oxides alone it was hardly better than predicting no change. Barriers for electrons failed the same check (1.6 eV off, no better than no change), and oxynitrides, the interface's own dipole and the other properties are unchecked.", "properties": {"barrier for holes": {"bar": "missed, with an error in a change of 0.63 eV, where 0.5 was allowed and predicting no change gives 1.03", "least_change_taken_as_resolved": "0.65 eV"}}, "failed": {"barrier for electrons": "an error in a change of 1.63 eV, against a bar of 0.50 and 1.60 for predicting no change"}}, "known_limit": "Against 12 measured cases on GaN and SiC, ten of this method's conduction edges were within about 0.8 eV, as often high as low. MgO's was about 3 eV too low, and that of an oxide of Al and Ti 1.5 eV too high. So a change in the barrier for electrons between insulators was no better than predicting none.", "caveats": ["By our own rule, a cell is partly crystallised if its cations' strongest Bragg peak is over half a perfect crystal's. Glassy ones have 0.15 to 0.4 of it, and some lie between.", "The hybrid's gaps of these glasses can miss those of real films by about 2 eV either way. Silica's is 9.9 eV against a measured 8.9 (Afanas'ev and Stesmans, 2000), and MgO's barriers on GaN are 2.3 eV for holes and 0.1 for electrons, against a measured 1.2 and 2.8 (Supardan and colleagues, 2019)."], "quench_ps": 14.1, "partly_crystallised": false, "density_g_cm3": 8.333, "optical_permittivity_zz": 4.127, "gap_ev": {"r2scan": 3.22, "hse06": 4.269, "dielectric_dependent_pbe0": 4.948, "dielectric_dependent_pbe0_with_vibrations": 5.109}, "cations": {"Hf": {"anions_around": 6.25, "median_bond_angstrom": 2.103}, "Sn": {"anions_around": 5.857, "median_bond_angstrom": 2.068}}, "largest_force_left_ev_angstrom": 0.05, "structure_from_learned_potential": {"lattice_angstrom": [[11.204, 0.0, 0.0], [0.0, 11.204, 0.0], [0.0, 0.0, 11.204]], "sites_fractional": [["Hf", 0.1118, 0.8053, 0.1475], ["O", 0.4517, 0.1535, 0.5216], ["O", 0.9106, 0.1104, 0.051], ["Hf", 0.6281, 0.2236, 0.4645], ["O", 0.8265, 0.8099, 0.9182], ["O", 0.2057, 0.2006, 0.6415], ["O", 0.3424, 0.9271, 0.8928], ["O", 0.1552, 0.3393, 0.1943], ["O", 0.8807, 0.9312, 0.2878], ["O", 0.4046, 0.6217, 0.9717], ["O", 0.4512, 0.6956, 0.5865], ["O", 0.3757, 0.8931, 0.4194], ["O", 0.5133, 0.9113, 0.6337], ["O", 0.1263, 0.5359, 0.5515], ["Sn", 0.3792, 0.0739, 0.3815], ["Hf", 0.0467, 0.9776, 0.3629], ["Sn", 0.3498, 0.8465, 0.5957], ["O", 0.9279, 0.4845, 0.0168], ["Hf", 0.6246, 0.7666, 0.5817], ["Hf", 0.9301, 0.2811, 0.3987], ["O", 0.7382, 0.8874, 0.6736], ["Hf", 0.3903, 0.2656, 0.6533], ["Hf", 0.3324, 0.115, 0.8956], ["O", 0.7764, 0.7544, 0.1384], ["O", 0.4559, 0.1216, 0.7568], ["O", 0.5544, 0.095, 0.3267], ["O", 0.9541, 0.726, 0.5893], ["Hf", 0.0618, 0.4845, 0.1449], ["O", 0.2367, 0.7243, 0.5017], ["O", 0.4865, 0.4023, 0.9567], ["O", 0.9974, 0.977, 0.5263], ["O", 0.6543, 0.6564, 0.9835], ["Hf", 0.6703, 0.8424, 0.0078], ["Hf", 0.0343, 0.1479, 0.9343], ["O", 0.1958, 0.4846, 0.7572], ["Sn", 0.5404, 0.5338, 0.3513], ["O", 0.5504, 0.3384, 0.5916], ["O", 0.6797, 0.2034, 0.123], ["O", 0.6906, 0.9743, 0.1368], ["Hf", 0.0702, 0.0694, 0.6566], ["Hf", 0.2997, 0.5761, 0.6101], ["O", 0.6876, 0.4104, 0.0406], ["Hf", 0.0334, 0.4768, 0.858], ["Hf", 0.7321, 0.3661, 0.2135], ["Hf", 0.8059, 0.7667, 0.3083], ["Sn", 0.5276, 0.0513, 0.1512], ["O", 0.9866, 0.2154, 0.5635], ["Hf", 0.1768, 0.8644, 0.809], ["O", 0.9967, 0.1461, 0.2896], ["O", 0.6255, 0.5687, 0.5048], ["Sn", 0.6174, 0.2648, 0.9579], ["Hf", 0.2555, 0.4111, 0.3458], ["Hf", 0.6112, 0.4981, 0.6708], ["Hf", 0.8235, 0.2645, 0.6881], ["O", 0.7282, 0.402, 0.7552], ["O", 0.689, 0.8057, 0.4267], ["O", 0.9378, 0.632, 0.8394], ["O", 0.1594, 0.0555, 0.8344], ["O", 0.1763, 0.7902, 0.9755], ["O", 0.907, 0.3947, 0.2499], ["O", 0.0098, 0.894, 0.7619], ["O", 0.1993, 0.0667, 0.3809], ["O", 0.7922, 0.3272, 0.5131], ["O", 0.6027, 0.3597, 0.3448], ["O", 0.3621, 0.5498, 0.4199], ["O", 0.9106, 0.6398, 0.3602], ["O", 0.1596, 0.562, 0.2816], ["O", 0.7031, 0.6584, 0.7034], ["Hf", 0.1915, 0.1573, 0.2067], ["O", 0.3229, 0.288, 0.832], ["O", 0.2069, 0.1553, 0.0287], ["O", 0.5002, 0.868, 0.0855], ["O", 0.9956, 0.6745, 0.1154], ["O", 0.4361, 0.4854, 0.2052], ["O", 0.6179, 0.9491, 0.8827], ["O", 0.2855, 0.7671, 0.1743], ["O", 0.0437, 0.3136, 0.9258], ["O", 0.0966, 0.3542, 0.421], ["O", 0.7751, 0.2035, 0.3247], ["O", 0.7092, 0.1344, 0.6027], ["O", 0.6979, 0.1819, 0.8268], ["O", 0.4799, 0.1471, 0.0055], ["O", 0.6724, 0.5405, 0.2196], ["Hf", 0.0525, 0.6695, 0.461], ["Hf", 0.1153, 0.354, 0.6031], ["O", 0.2242, 0.9544, 0.6483], ["O", 0.3216, 0.2465, 0.3143], ["O", 0.1036, 0.979, 0.1688], ["O", 0.2969, 0.3872, 0.5483], ["Hf", 0.5479, 0.5341, 0.0698], ["O", 0.0991, 0.8045, 0.3335], ["Hf", 0.8695, 0.778, 0.7362], ["Hf", 0.6194, 0.0286, 0.729], ["Sn", 0.3602, 0.7906, 0.0097], ["Hf", 0.8481, 0.6465, 0.0037], ["O", 0.9447, 0.1417, 0.774], ["O", 0.1735, 0.5014, 0.9933], ["O", 0.5012, 0.7031, 0.3049], ["O", 0.9716, 0.3918, 0.7103], ["Hf", 0.8235, 0.0821, 0.1951], ["O", 0.3535, 0.0457, 0.2003], ["O", 0.2679, 0.7307, 0.7301], ["Sn", 0.3261, 0.4644, 0.8886], ["Hf", 0.3367, 0.727, 0.3415], ["O", 0.4313, 0.4937, 0.7295]]}, "structure_after_r2scan": {"lattice_angstrom": [[10.904, -0.255, 0.294], [-0.255, 11.17, -0.122], [0.294, -0.122, 11.384]], "sites_fractional": [["Hf", 0.0986, 0.8039, 0.1454], ["O", 0.4493, 0.1441, 0.5084], ["O", 0.9258, 0.1313, 0.0747], ["Hf", 0.6302, 0.2224, 0.4643], ["O", 0.8359, 0.804, 0.9238], ["O", 0.1996, 0.1955, 0.6336], ["O", 0.3455, 0.9363, 0.894], ["O", 0.1587, 0.3359, 0.189], ["O", 0.8746, 0.9125, 0.298], ["O", 0.3966, 0.6329, 0.9887], ["O", 0.4504, 0.7008, 0.5675], ["O", 0.3826, 0.8844, 0.3999], ["O", 0.5194, 0.9097, 0.6249], ["O", 0.1218, 0.5351, 0.5657], ["Sn", 0.3817, 0.065, 0.3638], ["Hf", 0.0399, 0.9605, 0.3737], ["Sn", 0.3521, 0.8504, 0.5763], ["O", 0.9298, 0.4743, 0.0217], ["Hf", 0.6298, 0.7622, 0.5801], ["Hf", 0.9323, 0.2841, 0.4032], ["O", 0.7454, 0.8846, 0.6687], ["Hf", 0.3834, 0.2477, 0.6464], ["Hf", 0.3371, 0.124, 0.897], ["O", 0.7838, 0.7672, 0.1343], ["O", 0.454, 0.1145, 0.7478], ["O", 0.5582, 0.1034, 0.3101], ["O", 0.9502, 0.7158, 0.6009], ["Hf", 0.0619, 0.4837, 0.1455], ["O", 0.2336, 0.7214, 0.4952], ["O", 0.483, 0.4227, 0.9679], ["O", 0.9901, 0.9628, 0.5353], ["O", 0.6422, 0.6699, 0.9956], ["Hf", 0.6792, 0.8537, 0.0122], ["Hf", 0.0331, 0.1479, 0.9325], ["O", 0.1994, 0.4981, 0.7676], ["Sn", 0.5406, 0.5343, 0.3626], ["O", 0.5503, 0.3331, 0.5966], ["O", 0.6673, 0.2379, 0.1063], ["O", 0.7033, 0.0003, 0.1236], ["Hf", 0.0658, 0.0599, 0.659], ["Hf", 0.3001, 0.5805, 0.6131], ["O", 0.6919, 0.4534, 0.0497], ["Hf", 0.0323, 0.4765, 0.8609], ["Hf", 0.7357, 0.3752, 0.2107], ["Hf", 0.7983, 0.7277, 0.2995], ["Sn", 0.5402, 0.0824, 0.1321], ["O", 0.9797, 0.2095, 0.5636], ["Hf", 0.1824, 0.8689, 0.8087], ["O", 0.0008, 0.1374, 0.3107], ["O", 0.6231, 0.5658, 0.5132], ["Sn", 0.6272, 0.3036, 0.9409], ["Hf", 0.2726, 0.4059, 0.3153], ["Hf", 0.6125, 0.4932, 0.6773], ["Hf", 0.824, 0.2548, 0.6918], ["O", 0.7072, 0.3946, 0.786], ["O", 0.6774, 0.7822, 0.4147], ["O", 0.9207, 0.6171, 0.8454], ["O", 0.1631, 0.0593, 0.8295], ["O", 0.1688, 0.7946, 0.9748], ["O", 0.9137, 0.3929, 0.2516], ["O", 0.0119, 0.8919, 0.765], ["O", 0.2005, 0.0458, 0.3733], ["O", 0.794, 0.3318, 0.5218], ["O", 0.6144, 0.3661, 0.3525], ["O", 0.3593, 0.5451, 0.4197], ["O", 0.9098, 0.6219, 0.3716], ["O", 0.1827, 0.5685, 0.2686], ["O", 0.701, 0.6564, 0.7063], ["Hf", 0.1858, 0.1486, 0.2042], ["O", 0.3341, 0.2941, 0.8259], ["O", 0.2013, 0.1537, 0.0279], ["O", 0.5028, 0.8892, 0.0846], ["O", 0.9826, 0.6607, 0.1307], ["O", 0.4395, 0.4455, 0.2199], ["O", 0.6249, 0.9346, 0.8751], ["O", 0.2774, 0.7862, 0.1705], ["O", 0.0564, 0.3104, 0.9106], ["O", 0.1017, 0.3616, 0.4225], ["O", 0.776, 0.2033, 0.3201], ["O", 0.7075, 0.1312, 0.5976], ["O", 0.701, 0.1782, 0.8281], ["O", 0.488, 0.1654, 0.988], ["O", 0.6903, 0.5615, 0.2424], ["Hf", 0.0476, 0.6599, 0.4719], ["Hf", 0.1156, 0.3525, 0.6002], ["O", 0.228, 0.955, 0.6431], ["O", 0.3128, 0.2371, 0.32], ["O", 0.0869, 0.9763, 0.1714], ["O", 0.3045, 0.3931, 0.5786], ["Hf", 0.53, 0.5566, 0.0911], ["O", 0.099, 0.793, 0.333], ["Hf", 0.8614, 0.7739, 0.7454], ["Hf", 0.62, 0.0239, 0.7308], ["Sn", 0.3615, 0.8068, 0.0102], ["Hf", 0.8317, 0.6316, 0.0093], ["O", 0.9391, 0.1351, 0.7764], ["O", 0.1748, 0.5016, 0.9964], ["O", 0.4799, 0.67, 0.2506], ["O", 0.9666, 0.3871, 0.716], ["Hf", 0.8433, 0.0678, 0.2146], ["O", 0.3569, 0.0592, 0.1825], ["O", 0.2699, 0.7384, 0.7228], ["Sn", 0.3308, 0.4724, 0.8869], ["Hf", 0.3161, 0.7143, 0.3246], ["O", 0.4421, 0.5244, 0.7388]]}, "run_times": ["r²SCAN and HSE06 on the channel's crystal in our DFT code (8 atoms): 8 s on 16 vCPUs (Intel Xeon).", "melt, quench and vibrations of the glass with PET-MAD, 6 runs (105 atoms): 1,996 to 2,386 s each on 4 vCPUs (AMD EPYC).", "r²SCAN relaxation of the glass in our DFT code, 6 runs (105 atoms): 234 to 1,373 s each on 16 vCPUs (Intel Xeon).", "levels of the glass in our DFT code, once with HSE06 and twice with dielectric-dependent PBE0, 6 runs (105 atoms): 673 to 1,485 s each on 16 vCPUs (Intel Xeon).", "melt and quench of the insulator on the channel with PET-MAD, 10 runs (270 atoms): 1,132 to 1,553 s each on 16 vCPUs (AMD EPYC, Intel Xeon).", "r²SCAN relaxation of the stack in our DFT code, 10 runs (366 atoms): 255 to 755 s each on 16 vCPUs (Intel Xeon)."]}